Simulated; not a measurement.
{"material": "amorphous Fe₈₉Hf₁₁", "nominal_atomic_percent": {"Fe": 89.0, "Hf": 11.0}, "how_its_cells_were_made": "The learned potential PET-OMat-S 1.0 cooled 4 melts of about 100 atoms (starting temperature 1600 to 1900 K) at 13 to 44 K/ps, with its pressure corrected to DFT's, to 45% of their starting temperature, and then to 300 K in a few ps. VASP, in r²SCAN at one k-point, with collinear spin from a ferromagnetic start, then relaxed each glass's atoms and volume at 0 K. So fast a quench leaves more disorder than a real glass has, and the composition may really crystallise or unmix.", "cell": "Number 4 of 4. One cell's values scatter about the glass's.", "atoms_in_the_cell": {"Fe": 89, "Hf": 11}, "structure": {"method": "A learned potential's quench, relaxed in r²SCAN by VASP.", "cubic_cell_side_angstrom": 10.912, "positions_angstrom": {"Fe": [[5.14, 4.92, 8.63], [7.51, 0.41, 7.23], [3.8, 6.66, 9.7], [0.45, 1.14, 1.28], [7.09, 7.52, 1.57], [9.13, 8.75, 0.27], [9.25, 7.46, 6.19], [7.88, 9.72, 5.22], [3.65, 8.8, 8.35], [4.63, 3.82, 2.72], [3.81, 8.84, 3.7], [8.18, 9.58, 2.59], [7.47, 1.32, 4.74], [4.1, 5.01, 4.66], [9.14, 3.68, 9.44], [9.33, 1.91, 7.68], [5.55, 7.47, 8.07], [5.44, 9.5, 6.3], [2.2, 3.04, 7.12], [8.6, 5.23, 2.76], [9.59, 4.97, 7.34], [7.34, 8.09, 9.74], [3.4, 6.03, 7.03], [4.63, 7.27, 5.3], [2.54, 4.6, 8.94], [0.35, 3.35, 8.46], [2.0, 5.98, 0.23], [5.86, 10.24, 8.81], [5.16, 0.37, 0.22], [2.16, 4.86, 2.6], [4.94, 8.69, 10.62], [10.84, 5.35, 1.6], [0.22, 7.52, 0.12], [9.94, 0.97, 5.38], [9.86, 9.92, 6.93], [0.7, 7.9, 6.3], [1.47, 8.89, 3.93], [8.82, 10.35, 9.2], [5.53, 1.3, 6.25], [8.33, 7.41, 3.98], [7.13, 3.07, 2.96], [7.52, 1.47, 9.93], [0.13, 5.45, 9.53], [3.83, 2.36, 4.84], [7.1, 9.97, 0.2], [9.35, 0.89, 3.04], [9.16, 0.23, 0.68], [0.11, 3.03, 3.22], [6.16, 8.37, 3.81], [10.84, 9.61, 1.88], [1.94, 1.64, 9.41], [8.07, 5.29, 5.43], [6.87, 4.0, 10.06], [5.81, 5.44, 6.4], [10.33, 1.49, 9.9], [3.15, 0.04, 4.37], [7.59, 6.09, 8.18], [10.79, 3.31, 6.03], [6.54, 4.93, 1.48], [5.66, 10.77, 4.23], [7.66, 8.87, 7.57], [3.24, 10.63, 9.84], [1.93, 4.13, 4.91], [0.55, 1.02, 7.52], [1.71, 7.17, 8.67], [2.92, 8.76, 6.08], [1.49, 7.3, 2.23], [0.39, 10.12, 10.4], [5.45, 9.63, 1.97], [6.0, 6.31, 10.48], [6.31, 5.84, 3.8], [2.38, 2.19, 2.81], [4.43, 3.54, 6.81], [9.79, 7.44, 2.21], [4.73, 1.34, 2.59], [5.94, 2.58, 0.81], [1.5, 1.73, 5.21], [6.9, 7.42, 5.89], [6.03, 3.46, 4.88], [2.36, 6.68, 4.6], [0.74, 0.31, 3.51], [1.32, 9.63, 8.21], [1.06, 10.32, 5.78], [2.4, 8.45, 10.65], [8.95, 3.25, 4.52], [10.09, 9.21, 4.41], [0.99, 5.49, 6.98], [7.08, 0.79, 1.92], [3.28, 1.81, 0.55]], "Hf": [[4.11, 4.35, 0.22], [3.24, 0.41, 7.1], [4.85, 2.11, 9.09], [4.25, 6.86, 2.05], [9.98, 7.79, 8.65], [8.72, 5.96, 10.91], [1.03, 3.47, 0.29], [10.7, 5.87, 4.39], [8.89, 2.94, 1.09], [2.72, 10.29, 1.67], [7.24, 3.33, 7.32]]}}, "density": {"method": "The volume that VASP's r²SCAN gave after the learned potential's quench.", "known_error": "Against 31 measured amorphous metals it was 3% high on average, and its root-mean-square error in a change was 9%.", "g_per_cm3": 8.86}}